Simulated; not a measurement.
{"formula": "CaY4Si3O13", "space_group": "P6_3", "property": "second-order optical susceptibility", "method": {"name": "r²SCAN perturbation theory to third order, for the electrons at low frequency with the ions held", "program": "The DFT code, with our own scripts for the figures over directions", "known_error": "In our tests on 17 crystals with gaps over 1.5 eV in r²SCAN, a main entry was typically 15% from the one measured with infrared light and at worst 3 times it, in NaNO₂, and small entries were far rougher."}, "notes": ["The response has local fields but no excitons, and keeps r²SCAN's own gap, which is about 5.5 eV on its k-mesh, though a mesh can miss the band edges.", "d is half of χ⁽²⁾, in Voigt's notation with x along a and z along c. Symmetry, and Kleinman's at low frequency, gives the entries that aren't listed, and all change sign in the inverted crystal.", "A powder's d is Kurtz and Perry's root mean square over orientations, which ignores phase matching. The largest d is a size, without its sign.", "Miller's ratio is the powder's d over the cube of the mean linear susceptibility.", "The remaining notes are on the crystal's structure and ground state.", "The gap in r²SCAN is typically 20 to 30% too narrow, by our tests."], "values": {"powder_d_pm_per_V": 0.12, "largest_d_with_pump_and_harmonic_polarised_alike_pm_per_V": 0.28, "light_polarised_for_that_d": "along c", "d_pm_per_V": {"d33": -0.28, "d31": 0.08}, "refractive_indices_for_light_polarised": {"across c": 1.845, "along c": 1.837}, "miller_ratio_pm_per_V": 0.009}, "measured": ["Measured on CaY4(SiO4)3O (P63/m): refractive index 1.831 (single crystal, in the basal plane, 300 K, Nd-doped).", "Measured on CaY4(SiO4)3O (P63/m): refractive index 1.816 (single crystal, along c, 300 K, Nd-doped)."], "structure": {"cell": {"a": 9.346, "c": 6.79}, "sites": [["Ca", "2b", "1/3", "2/3", 0.0006], ["Y", "2b", "1/3", "2/3", 0.4972], ["Y", "6c", 0.0031, 0.7661, 0.2471], ["Si", "6c", 0.0273, 0.6288, 0.7493], ["O", "2a", 0, 0, 0.2445], ["O", "6c", 0.0893, 0.751, 0.558], ["O", "6c", 0.0914, 0.7547, 0.9364], ["O", "6c", 0.1255, 0.5261, 0.7402], ["O", "6c", 0.1705, 0.4865, 0.2561]], "relaxed_in": "r²SCAN", "starting_structure": "a guess, made by putting other elements into another crystal's structure, and relaxing or resizing it with learned potentials"}, "ground_state": {"method": "r²SCAN", "program": "dft", "energy_above_hull_meV_per_atom": 0, "magnetic_order": "none"}, "run_times": {"this_property": ["r²SCAN DFPT Raman tensors and χ⁽²⁾ with their ground state (42 atoms, 12 k-points, further k-points of its own for the field's response): 2.5 min on 16 vCPUs (Intel Xeon)."]}}